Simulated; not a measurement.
{"formula": "Mg2HgZn2Se5", "space_group": "I-4m2", "property": "Seebeck coefficient against doping and temperature", "of": {"carriers": "holes"}, "method": {"name": "Boltzmann equation at a constant relaxation time, on r²SCAN's bands with spin–orbit coupling and without rVV10", "program": "The DFT code and BoltzTraP2 26.3.1", "known_error": "In our only tests with gaps over 1 eV in r²SCAN, on three oxides and TiCoSb, whose gaps reach 2.2 eV, it fell short of all 14 measured coefficients, typically by a third. Our checks add no k-points between the lines that a note describes, so a value can occasionally be off by several times what they show, above all where many bands cross near an edge, as in a supercell."}, "notes": ["Each mass is that of one parabolic band with as many holes and the same conductivity or Seebeck coefficient.", "While one sign of carrier conducts, the coefficient depends on how the relaxation time changes with energy, and not on its length. The second set of values has scattering in proportion to the density of states, which in doped crystals missed measurements by more, nearly always falling short, and sometimes had the wrong sign.", "The highest power factor is sought among the dopings of 10¹⁷ to 10²¹ per cm³ that give the coefficient the carriers' own sign, and leave the Fermi level within 0.5 eV of the gap.", "Doping only moves the Fermi level in the static crystal's bands, which is crude at 10²¹ per cm³. Phonon drag and polarons are left out, and whether the crystal can be so doped or so heated isn't calculated.", "The remaining notes are on the crystal's structure and ground state.", "The gap in r²SCAN+rVV10 is typically 20 to 30% too narrow, by our tests."], "caution": "Some of these results are doubtful; see the notes after them.", "structure": {"cell": {"a": 4.123, "c": 29.506}, "sites": [["Mg", "4e", 0, 0, 0.1987], ["Hg", "2a", 0, 0, 0], ["Zn", "4e", 0, 0, 0.3985], ["Se", "2c", 0, 0.5, 0.25], ["Se", "4f", 0, 0.5, 0.0562], ["Se", "4f", 0, 0.5, 0.6475]], "relaxed_in": "r²SCAN+rVV10", "starting_structure": "a calculated one, made by putting other elements into a structure from the Materials Project or the Crystallography Open Database and relaxing it with the learned potential PET-OMat"}, "values": {"net_doping_per_cm3": [1e+18, 1e+19, 1e+20, 1e+21], "seebeck_coefficient_microvolt_per_K": {"300 K": [529, 336, 173, 49], "600 K": [647, 450, 259, 89], "900 K": [698, 501, 305, 121]}, "seebeck_coefficient_with_scattering_by_density_of_states_microvolt_per_K": {"300 K": [422, 232, 99, 37], "600 K": [565, 370, 194, 62], "900 K": [617, 438, 249, 86]}, "seebeck_coefficient_by_axis_microvolt_per_K": {"a": {"300 K": [531, 338, 174, 49], "600 K": [648, 450, 259, 88], "900 K": [698, 500, 304, 120]}, "c": {"300 K": [454, 262, 126, 76], "600 K": [626, 431, 257, 134], "900 K": [714, 528, 338, null]}}, "conductivity_over_relaxation_time_1e18_per_ohm_m_s": {"300 K": [0.027, 0.26, 2.3, 22], "600 K": [0.023, 0.23, 2.2, 21], "900 K": [0.021, 0.21, 2.1, 19]}, "conductivity_over_relaxation_time_by_axis_1e18_per_ohm_m_s": {"a": {"300 K": [0.039, 0.38, 3.4, 32], "600 K": [0.034, 0.34, 3.3, 30], "900 K": [0.031, 0.31, 3.1, 28]}, "c": {"300 K": [0.0024, 0.022, 0.12, 1.1], "600 K": [0.0013, 0.013, 0.12, 1.2], "900 K": [0.0013, 0.012, 0.12, null]}}, "undoped_seebeck_coefficient_microvolt_per_K": {"900 K": -558}, "undoped_seebeck_coefficient_with_scattering_by_density_of_states_microvolt_per_K": {"900 K": -749}, "undoped_seebeck_coefficient_by_axis_microvolt_per_K": {"a": {"900 K": -480}, "c": {"900 K": -792}}, "undoped_conductivity_over_relaxation_time_1e18_per_ohm_m_s": {"900 K": 0.0012}, "undoped_conductivity_over_relaxation_time_by_axis_1e18_per_ohm_m_s": {"a": {"900 K": 0.0014}, "c": {"900 K": 0.00092}}, "undoped_carriers_of_each_sign_per_cm3": {"900 K": 7900000000000000.0}, "fermi_level_below_the_valence_band_top_eV": {"300 K": [-0.09, -0.03, 0.05, 0.22], "600 K": [-0.25, -0.13, 0.0, 0.21], "900 K": [-0.43, -0.25, -0.06, 0.19]}, "conductivity_mass_in_electron_masses": {"300 K": [1.1, 1.1, 1.2, 1.3], "600 K": [1.2, 1.2, 1.3, 1.4], "900 K": [1.3, 1.3, 1.3, 1.5]}, "seebeck_mass_in_electron_masses": {"300 K": [1.3, 1.4, 1.6, 1.7], "600 K": [1.6, 1.7, 1.7, 1.6], "900 K": [1.6, 1.6, 1.6, 1.5]}, "highest_power_factor_over_relaxation_time_1e10_W_per_m_K2_s": {"300 K": 8.3, "600 K": 21, "900 K": 31}, "doping_at_that_power_factor_per_cm3": {"300 K": 3e+20, "600 K": 4e+20, "900 K": 6e+20}, "seebeck_coefficient_at_that_power_factor_microvolt_per_K": {"300 K": 105, "600 K": 149, "900 K": 165}, "gap_of_these_bands_eV": 1.36}, "ground_state": {"method": "r²SCAN+rVV10", "program": "dft", "energy_above_hull_meV_per_atom": 29, "magnetic_order": "none"}, "notes_on_the_results": {"notes": ["The bands have a gap of 1.36 eV, against a gap of 1.45 eV without spin–orbit coupling.", "The sums count the calculated bands' states within 1.2 eV of the band edges, with BoltzTraP2's limit on the Fermi function's argument (fd._FD_XMAX) set to 60. For the second set, our script finds the mean squared velocity at each energy in bins of 0.005 meV, on up to eight randomly shifted k-meshes.", "BoltzTraP2 interpolated the bands from 170 k-points that symmetry leaves distinct, and misses further points near the edges by about 1 meV. The crystal's lattice planes lie up to 14.8 Å apart, so each k-point near a band edge was put on a line of 12 across the zone, at right angles to those planes. As a check, the sums were repeated with lines of half as many, and with a Fourier series that is smoother from one line to the next, each time with other random shifts. That changes the given tables of Seebeck coefficients and conductivities by 5% or less, with a coefficient's size taken as at least 86 μV/K and at most 500. Any that it changes by over 5%, or doesn't give, is null, as is an axis's coefficient wherever its conductivity is. So is any mass or power factor that rests on one, or itself changes by over 10%, or whose best doping isn't settled.", "At 900 K and light doping, the undoped crystal's own electrons and holes shrink the second set's values. Those values then hang on the gap.", "The undoped values hang on the gap, and the coefficient above all on the assumption that electrons and holes have the same relaxation time. At 900 K they hold only for a perfect crystal, since a real one's defects can outnumber so few carriers. At 300 and 600 K so few carriers cross the gap that they aren't given.", "The values without an axis are for grains of all orientations side by side. It can conduct under 5% as well along c as it does at best, so the coefficient there is of little use, and a few carriers of the other sign can set it."]}, "run_times": {"this_property": ["r²SCAN single point, 2 runs (10 atoms): 16 s (49 k-points) and 40 s (243 k-points) on 4 vCPUs (AMD EPYC).", "r²SCAN single point with band energies, 4 runs (10 atoms, 49 k-points): from 19 s (bands at 6 k-points) to 31 s (bands at 33 k-points) on 4 vCPUs (AMD EPYC), summing to 92 s.", "r²SCAN+SOC single point with band energies, 3 runs (10 atoms, 49 k-points): from 15 s (bands at 7 k-points) to 43 s (bands at 67 k-points) on 16 vCPUs (AMD EPYC), summing to 80 s.", "r²SCAN+SOC single point with band energies (10 atoms, 49 k-points, bands at 96 k-points): 6.4 min on 4 vCPUs (Intel Xeon).", "BoltzTraP2, band interpolation and Boltzmann transport, 3 runs (10 atoms, 12 bands): from 9 s (100 irreducible k-points) to 10 s (170 irreducible k-points) on 4 vCPUs (AMD EPYC), summing to 28 s.", "Together these used 59 vCPU-minutes."]}}